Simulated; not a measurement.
{"formula": "K3NaAg2As2", "space_group": "Pm", "property": "spin–orbit splittings at the band edges", "method": {"name": "r²SCAN with spin–orbit coupling", "program": "dft", "known_error": "In our tests on 11 semiconductors with no atom heavier than tellurium, r²SCAN's split-off energies were typically 5% under the measured ones (in Carrier and Wei, arXiv:cond-mat/0403409), while its gaps are usually too narrow, and its spin splittings have had only one test against measurement (Sakano et al., arXiv:1205.3005)."}, "notes": ["The bands, and so the gap, were made self-consistent with spin–orbit coupling, with no atom moved.", "Coordinates of k are in the reciprocal axes of the conventional cell.", "The remaining notes are on the crystal's structure and ground state.", "The gap in r²SCAN+rVV10 is typically 20 to 30% too narrow, by our tests."], "structure": {"cell": {"a": 6.102, "b": 5.834, "c": 6.33, "beta": 102.1}, "sites": [["K", "1a", 0, 0, 0], ["K", "1a", 0.3552, 0, 0.6667], ["K", "1b", 0.0794, 0.5, 0.371], ["Na", "1b", 0.7146, 0.5, 0.6973], ["Ag", "2c", 0.5435, 0.2495, 0.1943], ["As", "1a", 0.8046, 0, 0.4642], ["As", "1b", 0.2985, 0.5, 0.9134]], "relaxed_in": "r²SCAN+rVV10", "starting_structure": "a calculated one from the Open Quantum Materials Database"}, "values": {"r²SCAN_gap_without_the_coupling_eV": 1.28, "r²SCAN_gap_with_the_coupling_eV": 1.27, "valence_top_at": "zone-boundary point k = (0.5, 0, −0.5)", "conduction_bottom_at": "Γ", "valence_spin_splitting_meV": 0, "valence_spin_splitting_coefficient_α_eV_Å": "under 0.05", "conduction_spin_splitting_meV": 0, "conduction_spin_splitting_coefficient_α_eV_Å": 0.19}, "ground_state": {"method": "r²SCAN+rVV10", "program": "dft", "energy_above_hull_meV_per_atom": 18, "magnetic_order": "none"}, "notes_on_the_results": {"notes": ["Without the coupling, neither edge is a threefold level that lies clear of the other bands, so no split-off energy is given.", "Spins at the valence edge: the band's two branches lie within 1 meV of each other. Near the zone-boundary point k = (0.5, 0, −0.5) they have no splitting that is linear in k, or one with a coefficient under 0.05 eV Å. The fit gives about 0.009, which is too small to be resolved here.", "Spins at the conduction edge: the band's two branches lie within 1 meV of each other. Near Γ they part by 2αk, with a linear coefficient α of 0.19 eV Å along [0 1 0], 0.07 roughly along [1 0 0], and next to nothing at right angles to both. The spins mix Rashba's pattern with Dresselhaus's. Their component along any one axis makes up at most 87% of their squared length, with each direction of k weighted by its splitting squared. Rashba's pattern makes up 82% of the spins' squared length, with the same weights."]}, "run_times": {"this_property": ["r²SCAN single point, 2 runs (8 atoms): 12 s (40 k-points) and 31 s (168 k-points) on 4 vCPUs (Intel Xeon).", "r²SCAN single point with band energies, 2 runs (8 atoms, 40 k-points): 15 s (bands at 10 k-points) and 37 s (bands at 112 k-points) on 4 vCPUs (Intel Xeon).", "r²SCAN+SOC single point with band energies (8 atoms, 40 k-points, with a search for the band edges over many further k-points): 85 s on 16 vCPUs (Intel Xeon).", "Together these used 29 vCPU-minutes."]}}